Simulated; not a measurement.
{"formula": "La4Al6O15", "space_group": "C2/c", "property": "electronic permittivity and Born charges", "method": {"name": "HSE06 perturbation theory, with the ions held, on the structure from r²SCAN", "program": "dft", "known_error": "In our tests of HSE06 on 19 crystals without moments, the electronic permittivity was typically 2% from the measured one, and at worst 35% too low."}, "notes": ["The indices and the reflectance, at normal incidence, hold well below the gap and above the vibrations, and the polarisability is by Clausius and Mossotti's relation. A single permittivity is a mean over directions, and the single index and the reflectance follow from the mean electronic permittivity. The principal indices are listed lowest first, and the birefringence is their spread.", "Tensors have x along a and y in the plane of a and b, and a Born tensor is that of the atom at its site's listed position, with a row for each direction of the field. An element's sites are numbered in the structure's order.", "The structure's stability wasn't tested in HSE06.", "The remaining notes are on the crystal's structure and ground state.", "The gap in r²SCAN is typically 20 to 30% too narrow, by our tests."], "values": {"electronic_permittivity": 3.25, "refractive_index": 1.8, "principal_refractive_indices": [1.797, 1.8, 1.813], "birefringence": 0.017, "reflectance_below_the_gap": 0.082, "electronic_polarisability_Å3_per_formula_unit": 34.6, "electronic_permittivity_tensor": [[3.25, 0, 0.02], [0, 3.23, 0], [0.02, 0, 3.28]], "born_charges_e": [{"site": "La1", "mean": 4.0, "tensor": [[4.21, 0.25, 0.15], [0.31, 3.86, -0.13], [0.16, -0.24, 3.94]]}, {"site": "La2", "mean": 4.05, "tensor": [[4.05, 0.37, -0.13], [0.48, 3.78, 0.06], [-0.13, 0.09, 4.3]]}, {"site": "Al1", "mean": 2.49, "tensor": [[2.48, -0.07, -0.03], [0.04, 2.72, 0.02], [-0.01, -0.03, 2.28]]}, {"site": "Al2", "mean": 2.64, "tensor": [[2.62, 0.01, 0.13], [-0.01, 2.66, 0.05], [0.14, -0.13, 2.65]]}, {"site": "Al3", "mean": 2.53, "tensor": [[2.42, 0.06, 0.18], [0.12, 2.41, 0.04], [0.19, -0.1, 2.76]]}, {"site": "O1", "mean": -2.1, "tensor": [[-2.45, 0, 0.13], [0, -1.98, 0], [0.18, 0, -1.87]]}, {"site": "O2", "mean": -2.05, "tensor": [[-2.27, 0.48, -0.26], [0.41, -2.05, -0.14], [-0.26, -0.13, -1.82]]}, {"site": "O3", "mean": -2.23, "tensor": [[-1.93, 0.15, 0.14], [0.12, -2.27, 0.11], [0.17, 0.04, -2.5]]}, {"site": "O4", "mean": -1.98, "tensor": [[-1.83, 0.13, -0.2], [0.12, -2.16, 0.14], [-0.22, 0.14, -1.96]]}, {"site": "O5", "mean": -2.02, "tensor": [[-1.37, 0.21, -0.11], [0.2, -1.89, 0.03], [-0.11, 0.01, -2.82]]}, {"site": "O6", "mean": -2.26, "tensor": [[-2.59, -0.2, -0.18], [-0.24, -2.18, -0.42], [-0.15, -0.44, -2.0]]}, {"site": "O7", "mean": -2.17, "tensor": [[-2.74, -0.35, 0.1], [-0.48, -1.97, 0.1], [0.03, 0.09, -1.8]]}, {"site": "O8", "mean": -1.96, "tensor": [[-1.83, 0.01, 0.14], [-0.02, -1.93, -0.29], [0.11, -0.28, -2.11]]}]}, "structure": {"cell": {"a": 12.887, "b": 4.997, "c": 21.026, "beta": 93.5}, "sites": [["La", "8f", 0.1361, 0.2055, 0.3004], ["La", "8f", 0.145, 0.2229, 0.1024], ["Al", "8f", 0.0789, 0.2605, 0.6948], ["Al", "8f", 0.0842, 0.2904, 0.9143], ["Al", "8f", 0.1626, 0.1845, 0.4748], ["O", "4e", 0, 0.8867, 0.25], ["O", "8f", 0.0313, 0.1569, 0.6192], ["O", "8f", 0.0726, 0.3926, 0.1977], ["O", "8f", 0.0792, 0.3591, 0.4206], ["O", "8f", 0.1182, 0.1405, 0.988], ["O", "8f", 0.1791, 0.203, 0.8614], ["O", "8f", 0.1989, 0.1042, 0.7071], ["O", "8f", 0.2065, 0.3126, 0.551]], "relaxed_in": "r²SCAN", "starting_structure": "a calculated one from the Alexandria database"}, "ground_state": {"method": "r²SCAN", "program": "dft", "energy_above_hull_meV_per_atom": 113, "magnetic_order": "none"}, "run_times": {"this_property": ["HSE06 single point (50 atoms, 9 k-points): 56 s on 16 vCPUs (Intel Xeon).", "HSE06 DFPT permittivity and Born charges with their ground state (50 atoms, 9 k-points, further k-points of its own for the field's response): 1.8 min on 32 vCPUs (AMD EPYC).", "Together these used 73 vCPU-minutes."]}}